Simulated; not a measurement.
{"material": "amorphous GaScO₃ on GaN", "family": "amorphous insulators on GaN and silicon carbide", "design": {"channel": "GaN", "host": "Ga", "guest": "Sc", "share": 0.5, "nitrogen": 0}, "what": "one cell of amorphous GaScO₃", "formula": "Ga23Sc23O69", "method": "Quenched from the melt with the learned potential PET-MAD, which also gave the vibrations, and relaxed with its cell in r²SCAN (our DFT code). The gap with vibrations is from one snapshot, so its difference from the gap at rest is noisy. A gap is at Γ. It passes over one filled level for every 20 anions, and up to as many empty ones that are spread over fewer than ten atoms. The optical permittivity is from r²SCAN in VASP.", "check_against_measurements": {"summary": "Barriers for holes were compared with 18 photoemission values from three groups, mostly of simple oxides on GaN. A change of insulator within one group's values was 0.63 eV off, against 1.03 eV for predicting no change, but among the metal oxides alone it was hardly better than predicting no change. Barriers for electrons failed the same check (1.6 eV off, no better than no change), and oxynitrides, the interface's own dipole and the other properties are unchecked.", "properties": {"barrier for holes": {"bar": "missed, with an error in a change of 0.63 eV, where 0.5 was allowed and predicting no change gives 1.03", "least_change_taken_as_resolved": "0.65 eV"}}, "failed": {"barrier for electrons": "an error in a change of 1.63 eV, against a bar of 0.50 and 1.60 for predicting no change"}}, "known_limit": "Against 12 measured cases on GaN and SiC, ten of this method's conduction edges were within about 0.8 eV, as often high as low. MgO's was about 3 eV too low, and that of an oxide of Al and Ti 1.5 eV too high. So a change in the barrier for electrons between insulators was no better than predicting none.", "caveats": ["By our own rule, a cell is partly crystallised if its cations' strongest Bragg peak is over half a perfect crystal's. Glassy ones have 0.15 to 0.4 of it, and some lie between.", "The hybrid's gaps of these glasses can miss those of real films by about 2 eV either way. Silica's is 9.9 eV against a measured 8.9 (Afanas'ev and Stesmans, 2000), and MgO's barriers on GaN are 2.3 eV for holes and 0.1 for electrons, against a measured 1.2 and 2.8 (Supardan and colleagues, 2019)."], "quench_ps": 13.8, "partly_crystallised": false, "density_g_cm3": 4.313, "optical_permittivity_zz": 3.743, "gap_ev": {"r2scan": 3.708, "hse06": 4.778, "dielectric_dependent_pbe0": 5.69, "dielectric_dependent_pbe0_with_vibrations": 5.182}, "cations": {"Ga": {"anions_around": 4.565, "median_bond_angstrom": 1.888}, "Sc": {"anions_around": 5.87, "median_bond_angstrom": 2.108}}, "largest_force_left_ev_angstrom": 0.031, "structure_from_learned_potential": {"lattice_angstrom": [[11.329, 0.0, 0.0], [0.0, 11.329, 0.0], [0.0, 0.0, 11.329]], "sites_fractional": [["Sc", 0.4191, 0.2816, 0.2272], ["Ga", 0.7416, 0.9078, 0.1559], ["Ga", 0.8498, 0.4412, 0.6996], ["Ga", 0.974, 0.7419, 0.4051], ["Sc", 0.6573, 0.9054, 0.8648], ["O", 0.1085, 0.2858, 0.4835], ["O", 0.7829, 0.2429, 0.9744], ["O", 0.0897, 0.2256, 0.7398], ["Sc", 0.6815, 0.3563, 0.063], ["Sc", 0.6457, 0.5451, 0.8476], ["O", 0.0787, 0.5322, 0.8781], ["O", 0.0817, 0.0704, 0.3491], ["Ga", 0.0863, 0.6038, 0.6368], ["O", 0.8218, 0.488, 0.8614], ["O", 0.4028, 0.8659, 0.9676], ["O", 0.9627, 0.0657, 0.9051], ["O", 0.5064, 0.0255, 0.5295], ["O", 0.83, 0.2791, 0.7185], ["O", 0.9347, 0.6422, 0.025], ["Ga", 0.4259, 0.2555, 0.6255], ["O", 0.9547, 0.669, 0.7152], ["Sc", 0.492, 0.5316, 0.1266], ["Ga", 0.0082, 0.4198, 0.4922], ["Ga", 0.1651, 0.3226, 0.0651], ["O", 0.009, 0.4444, 0.662], ["O", 0.6883, 0.2761, 0.2272], ["Sc", 0.6881, 0.2344, 0.8107], ["O", 0.2677, 0.3905, 0.9526], ["O", 0.6224, 0.7237, 0.8408], ["Ga", 0.389, 0.0103, 0.8897], ["O", 0.668, 0.8409, 0.6221], ["Sc", 0.8254, 0.3736, 0.3077], ["Ga", 0.1469, 0.176, 0.5974], ["O", 0.0238, 0.1807, 0.1456], ["O", 0.831, 0.7173, 0.4954], ["O", 0.9637, 0.6769, 0.2511], ["O", 0.7809, 0.0278, 0.5283], ["Sc", 0.3742, 0.9745, 0.6332], ["O", 0.8274, 0.8397, 0.8293], ["Sc", 0.1498, 0.3808, 0.7914], ["O", 0.3062, 0.1472, 0.5984], ["Ga", 0.0313, 0.7668, 0.1249], ["O", 0.8421, 0.4306, 0.1302], ["Ga", 0.3743, 0.4886, 0.6724], ["Sc", 0.9496, 0.4583, 0.9926], ["O", 0.26, 0.9705, 0.785], ["O", 0.8382, 0.4217, 0.4988], ["O", 0.5127, 0.9885, 0.777], ["O", 0.4001, 0.7995, 0.6777], ["Sc", 0.9282, 0.1315, 0.7362], ["Ga", 0.9848, 0.6711, 0.8717], ["O", 0.3024, 0.9149, 0.4765], ["O", 0.1865, 0.6956, 0.122], ["O", 0.3515, 0.9105, 0.2399], ["O", 0.9144, 0.9045, 0.3752], ["O", 0.0429, 0.5863, 0.4755], ["Ga", 0.4216, 0.3133, 0.9181], ["Sc", 0.4294, 0.724, 0.8466], ["O", 0.5561, 0.8229, 0.4232], ["O", 0.0187, 0.0672, 0.5916], ["O", 0.6535, 0.5439, 0.0526], ["O", 0.0389, 0.3044, 0.9545], ["O", 0.7465, 0.0663, 0.7841], ["O", 0.37, 0.6418, 0.5003], ["O", 0.7183, 0.7625, 0.2403], ["Sc", 0.7896, 0.7338, 0.6918], ["O", 0.2398, 0.266, 0.1968], ["O", 0.0604, 0.8181, 0.896], ["Ga", 0.1896, 0.825, 0.7866], ["Sc", 0.8006, 0.6156, 0.1617], ["Ga", 0.2564, 0.7588, 0.5086], ["O", 0.1417, 0.7692, 0.3845], ["O", 0.5952, 0.6012, 0.4588], ["O", 0.4701, 0.6844, 0.2165], ["O", 0.2544, 0.6938, 0.8539], ["O", 0.4873, 0.5809, 0.7356], ["O", 0.4718, 0.4443, 0.2857], ["Ga", 0.7528, 0.563, 0.4813], ["Sc", 0.1123, 0.5543, 0.2719], ["Ga", 0.9273, 0.9121, 0.9319], ["Sc", 0.2218, 0.5753, 0.9869], ["O", 0.4874, 0.3516, 0.0748], ["O", 0.7577, 0.5383, 0.3127], ["O", 0.5875, 0.3702, 0.8793], ["Sc", 0.5238, 0.7205, 0.5834], ["O", 0.3979, 0.6165, 0.0057], ["O", 0.3947, 0.1564, 0.9493], ["O", 0.7327, 0.5593, 0.6633], ["O", 0.0979, 0.9127, 0.1712], ["O", 0.5742, 0.2125, 0.6709], ["O", 0.3611, 0.3402, 0.7577], ["O", 0.6531, 0.9317, 0.028], ["Ga", 0.5864, 0.699, 0.3238], ["Ga", 0.9895, 0.026, 0.2093], ["Ga", 0.9297, 0.1852, 0.012], ["Sc", 0.0983, 0.2481, 0.3066], ["O", 0.8352, 0.0541, 0.1607], ["O", 0.0046, 0.404, 0.3192], ["O", 0.8707, 0.1871, 0.3653], ["O", 0.1082, 0.473, 0.1086], ["O", 0.4545, 0.1465, 0.3151], ["O", 0.2438, 0.4872, 0.3434], ["O", 0.6646, 0.9912, 0.3006], ["Ga", 0.9302, 0.0558, 0.455], ["Ga", 0.7414, 0.1322, 0.2749], ["O", 0.4167, 0.3984, 0.54], ["O", 0.216, 0.5083, 0.6755], ["Ga", 0.3872, 0.5003, 0.4117], ["Sc", 0.7346, 0.8779, 0.444], ["Sc", 0.3565, 0.7846, 0.1189], ["Sc", 0.1997, 0.9284, 0.324], ["Sc", 0.4757, 0.984, 0.3603], ["Sc", 0.6393, 0.043, 0.6371], ["O", 0.8935, 0.857, 0.0814], ["O", 0.1532, 0.7605, 0.636]]}, "structure_after_r2scan": {"lattice_angstrom": [[11.149, -0.169, 0.064], [-0.169, 11.363, 0.439], [0.064, 0.439, 11.391]], "sites_fractional": [["Sc", 0.4043, 0.2636, 0.2457], ["Ga", 0.7535, 0.915, 0.1479], ["Ga", 0.8375, 0.4389, 0.7174], ["Ga", 0.9796, 0.7419, 0.4003], ["Sc", 0.6623, 0.9019, 0.8582], ["O", 0.1044, 0.2976, 0.492], ["O", 0.7656, 0.2305, 0.9883], ["O", 0.0931, 0.2268, 0.7444], ["Sc", 0.6724, 0.3452, 0.0713], ["Sc", 0.6355, 0.5361, 0.8579], ["O", 0.0726, 0.5403, 0.8801], ["O", 0.0919, 0.0768, 0.3602], ["Ga", 0.0793, 0.6071, 0.6452], ["O", 0.8087, 0.4845, 0.8702], ["O", 0.4269, 0.8581, 0.9599], ["O", 0.9569, 0.0733, 0.9096], ["O", 0.5231, 0.0275, 0.5078], ["O", 0.8107, 0.2794, 0.7379], ["O", 0.9162, 0.6403, 0.0166], ["Ga", 0.4205, 0.2633, 0.6381], ["O", 0.9494, 0.6738, 0.7174], ["Sc", 0.4825, 0.5129, 0.1362], ["Ga", 0.0013, 0.4285, 0.5001], ["Ga", 0.1471, 0.3151, 0.077], ["O", 0.9955, 0.4458, 0.6687], ["O", 0.6786, 0.2665, 0.2437], ["Sc", 0.6607, 0.2116, 0.8304], ["O", 0.2587, 0.3734, 0.9601], ["O", 0.6302, 0.7182, 0.8358], ["Ga", 0.4055, 0.0027, 0.8751], ["O", 0.6728, 0.8354, 0.6127], ["Sc", 0.8129, 0.381, 0.315], ["Ga", 0.1497, 0.1814, 0.6051], ["O", 0.0367, 0.1894, 0.1433], ["O", 0.8282, 0.7148, 0.4812], ["O", 0.9716, 0.683, 0.2487], ["O", 0.7836, 0.0341, 0.5111], ["Sc", 0.385, 0.9756, 0.618], ["O", 0.8328, 0.841, 0.8274], ["Sc", 0.14, 0.3784, 0.8034], ["O", 0.3098, 0.1491, 0.595], ["Ga", 0.0503, 0.7904, 0.1351], ["O", 0.832, 0.4289, 0.1387], ["Ga", 0.3654, 0.4967, 0.6676], ["Sc", 0.9403, 0.4609, 0.996], ["O", 0.2736, 0.9706, 0.7769], ["O", 0.8292, 0.4202, 0.4956], ["O", 0.5234, 0.9832, 0.757], ["O", 0.4088, 0.8003, 0.6753], ["Sc", 0.9217, 0.1434, 0.7434], ["Ga", 0.9835, 0.6815, 0.8723], ["O", 0.3252, 0.907, 0.4674], ["O", 0.1855, 0.7005, 0.1114], ["O", 0.3708, 0.8806, 0.2346], ["O", 0.9178, 0.917, 0.3639], ["O", 0.0486, 0.5933, 0.4817], ["Ga", 0.4149, 0.3066, 0.924], ["Sc", 0.4332, 0.7204, 0.842], ["O", 0.5677, 0.8076, 0.4125], ["O", 0.0151, 0.0748, 0.6022], ["O", 0.6424, 0.5314, 0.0517], ["O", 0.0195, 0.3107, 0.9511], ["O", 0.7473, 0.0625, 0.7755], ["O", 0.3621, 0.6381, 0.5129], ["O", 0.724, 0.7652, 0.2218], ["Sc", 0.7812, 0.7306, 0.7025], ["O", 0.231, 0.2912, 0.2194], ["O", 0.0651, 0.8264, 0.8868], ["Ga", 0.1943, 0.8274, 0.7768], ["Sc", 0.7963, 0.6201, 0.1506], ["Ga", 0.2514, 0.7575, 0.4986], ["O", 0.1398, 0.7977, 0.3835], ["O", 0.5806, 0.5861, 0.464], ["O", 0.4849, 0.6637, 0.2163], ["O", 0.2563, 0.698, 0.8549], ["O", 0.4827, 0.5788, 0.7396], ["O", 0.4682, 0.4174, 0.2998], ["Ga", 0.7447, 0.5593, 0.4886], ["Sc", 0.113, 0.5573, 0.2589], ["Ga", 0.9324, 0.9153, 0.9255], ["Sc", 0.2168, 0.5737, 0.9866], ["O", 0.4729, 0.3311, 0.0872], ["O", 0.7388, 0.5469, 0.3112], ["O", 0.5801, 0.3624, 0.8874], ["Sc", 0.5218, 0.7164, 0.5797], ["O", 0.3954, 0.6059, 0.0097], ["O", 0.452, 0.1482, 0.9165], ["O", 0.7287, 0.5561, 0.6632], ["O", 0.1177, 0.935, 0.1722], ["O", 0.5719, 0.2153, 0.6679], ["O", 0.3542, 0.3405, 0.764], ["O", 0.6769, 0.9456, 0.0134], ["Ga", 0.6047, 0.6839, 0.3191], ["Ga", 0.0011, 0.0268, 0.2266], ["Ga", 0.9191, 0.1784, 0.0209], ["Sc", 0.0811, 0.2579, 0.3211], ["O", 0.8511, 0.0617, 0.1586], ["O", 0.9985, 0.4186, 0.3271], ["O", 0.889, 0.1944, 0.3554], ["O", 0.1002, 0.4703, 0.1068], ["O", 0.3751, 0.0965, 0.3013], ["O", 0.2661, 0.5388, 0.3192], ["O", 0.6692, 0.9908, 0.2882], ["Ga", 0.943, 0.055, 0.4605], ["Ga", 0.7572, 0.1306, 0.2763], ["O", 0.4014, 0.4041, 0.5446], ["O", 0.2074, 0.5131, 0.6893], ["Ga", 0.3979, 0.509, 0.4096], ["Sc", 0.7383, 0.8784, 0.4423], ["Sc", 0.3703, 0.768, 0.1172], ["Sc", 0.2352, 0.9605, 0.3121], ["Sc", 0.4863, 0.9648, 0.3505], ["Sc", 0.6459, 0.0591, 0.6236], ["O", 0.9099, 0.8624, 0.0804], ["O", 0.1562, 0.764, 0.6339]]}, "run_times": ["r²SCAN and HSE06 on the channel's crystal in our DFT code (4 atoms): 11 s on 16 vCPUs (Intel Xeon).", "melt, quench and vibrations of the glass with PET-MAD, 6 runs (115 atoms): 1,742 to 2,979 s each on 4 vCPUs (AMD EPYC, Intel Xeon).", "r²SCAN relaxation of the glass in our DFT code, 6 runs (115 atoms): 110 to 466 s each on 16 vCPUs (AMD EPYC, Intel Xeon).", "levels of the glass in our DFT code, once with HSE06 and twice with dielectric-dependent PBE0, 6 runs (115 atoms): 327 to 579 s each on 16 vCPUs (AMD EPYC).", "melt and quench of the insulator on the channel with PET-MAD, 10 runs (297 atoms): 629 to 1,609 s each on 16 vCPUs (AMD EPYC, Intel Xeon).", "r²SCAN relaxation of the stack in our DFT code, 10 runs (387 atoms): 337 to 1,281 s each on 16 vCPUs (Intel Xeon)."]}